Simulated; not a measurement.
{"formula": "IrPtZnAl", "space_group": "P4mm", "property": "electric field gradients and quadrupole couplings", "method": {"name": "r²SCAN", "program": "dft", "known_error": "These runs use's own PAW data, which differ from the ground state's."}, "notes": ["The gradients are for atoms at rest. Vzz is the tensor's principal value of largest size. A coupling is the size of eQVzz/h, for the isotope's tabulated quadrupole moment Q (Stone, IAEA, INDC(NDS)-0833, 2021).", "Spin–orbit coupling is left out, which can move the gradients at and beside Ir and Pt. In our tests it moved some heavy elements' by next to nothing, and Bi's in Bi₂Se₃ by over half.", "We haven't compared a gradient at Pt with measurement, so the known error doesn't cover it."], "caution": "Some of these results are doubtful; see the notes after them.", "structure": {"cell": {"a": 3.049, "c": 5.933}, "sites": [["Ir", "1a", 0, 0, 0], ["Pt", "1a", 0, 0, 0.489], ["Zn", "1b", 0.5, 0.5, 0.747], ["Al", "1b", 0.5, 0.5, 0.2366]], "relaxed_in": "r²SCAN", "starting_structure": "a calculated one from the Alexandria database"}, "values": {"sites": {"Ir": {"Vzz_1e21_V_per_m2": -1.26, "asymmetry": 0.0, "Vzz_axis": "along c", "isotope": "191Ir", "quadrupole_coupling_size_MHz": 24.9, "highest_NQR_line_MHz": 12.4}, "Pt": {"Vzz_1e21_V_per_m2": -9.61, "asymmetry": 0.0}, "Zn": {"Vzz_1e21_V_per_m2": 0.75, "asymmetry": 0.0, "isotope": "67Zn", "quadrupole_coupling_size_MHz": 2.22, "highest_NQR_line_MHz": 0.665}, "Al": {"Vzz_1e21_V_per_m2": 0.22, "asymmetry": 0.0, "isotope": "27Al", "quadrupole_coupling_size_MHz": 0.789, "highest_NQR_line_MHz": 0.237}}}, "ground_state": {"method": "r²SCAN", "program": "dft", "energy_above_hull_meV_per_atom": 61, "magnetic_order": "none"}, "notes_on_the_results": {"notes": ["At Ir, a coarser mesh of k-points changes the gradient by 12%.", "By Löwdin's projections in the DFT code, Ir's d orbitals hold 8.34 electrons, and dxy + dx²−y² − (dxz + dyz)/2 − dz² is −0.05, with z along the axis of Vzz. These counts move charge from anions to cations, so they compare only between sites with like neighbours, and to about 0.03 electron. A positive imbalance makes Vzz more positive, but uneven p orbitals, which aren't counted, often outweigh it.", "The gradient at Pt is what is left of large parts that cancel.", "The gradient at Ir is less sure than the known error says.", "At Pt, Zn and Al, a coarser mesh of k-points may change the gradient by up to a quarter, or by 0.04 × 10²¹ V/m² where it is small."]}, "run_times": {"this_property": ["r²SCAN single point with electric field gradients (4 atoms, 17,576 k-points): 61 s on 4 vCPUs (Intel Xeon).", "r²SCAN single point with electric field gradients on a coarser k-mesh as a check (4 atoms, 7,056 k-points): 34 s on 4 vCPUs (Intel Xeon).", "r²SCAN single point (4 atoms, 3,872 k-points): 48 s on 4 vCPUs (Intel Xeon).", "Together these used 9.5 vCPU-minutes."]}}